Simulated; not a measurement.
{"series": "Knocking atoms off α-cristobalite SiO₂(101) with 4.9 single silanols per nm², along the normal", "what_changes": "the kicked atoms", "about": "These values are gathered from the members' own records, and the series may have further members that aren't given here. A pair of members is compared in the methods that have both. The methods disagree on it if two put it in opposite orders, each by more than any stated margin, and it's otherwise too close to tell if one is within that margin. Signs are counted likewise. A percentage is null where the mean size is within the margin. Agreement between methods doesn't show that they're right.", "quantities": [{"quantity": "the least kick that takes it off, in eV", "methods_and_checks": ["Molecular dynamics in r²SCAN in VASP, on few k-points, with each threshold found to within 3%. Where surfaces are compared, each has one site, chosen for its few bonds to the host, and beside a foreign atom if any is. It needn't be the easiest site. A group's atoms all get the same velocity, and the threshold for a recoil of just one of them could be quite different. A sample was searched again in other functionals. Three thresholds in r²SCAN were checked against electron-beam damage. A threshold's largest part is the energy to free an atom, which was checked by 24 elements' cohesive energies, without zero-point or spin–orbit terms. In r²SCAN those are a mean of 0.36 eV (6%) off, and the differences between elements 0.51 eV (25%), of which 94% have the right sign. The three thresholds meet the marks that were set beforehand, and those differences miss theirs, of 20%. Neither check has a surface of this sort, so it's unchecked."], "members": [{"member": "H from atom 111, with 1 bond to O", "note": "After a weaker kick it comes back while moving fast sideways, and might then bounce off.", "r²SCAN": 7.23}, {"member": "O from atom 84, with 2 bonds to Si", "r²SCAN": 11.9}, {"member": "OH from atom 104, with 1 bond to Si", "r²SCAN": 7.14}, {"member": "Si(OH) from atom 80, with 3 bonds to O", "note": "A weaker kick tears the group apart, so this doesn't show how strongly its leading atom is held. Its own record lists doubts.", "r²SCAN": 24.7}]}, {"quantity": "the frozen removal energy, in eV", "methods_and_checks": ["In VASP, on few k-points. The energy to take the kicked atoms far away with every atom frozen, theirs and the slab's, as single points on the r²SCAN structure. The slab and the free atoms are each neutral, and each the lowest that a few starting spins led to. The other methods start from r²SCAN's electronic states, and only rVV10 has long-range dispersion. Nothing relaxes, so it's more than a desorption energy. It can't be measured."], "members": [{"member": "H from atom 111, with 1 bond to O", "r²SCAN": 5.57, "r²SCAN+rVV10": 5.59, "PBEsol": 5.82, "RPBE": 5.35, "HSE06": 5.6}, {"member": "O from atom 84, with 2 bonds to Si", "r²SCAN": 9.55, "r²SCAN+rVV10": 9.61, "PBEsol": 9.72, "RPBE": 8.81, "HSE06": 9.33}, {"member": "OH from atom 104, with 1 bond to Si", "r²SCAN": 6.15, "r²SCAN+rVV10": 6.22, "PBEsol": 6.46, "RPBE": 5.73, "HSE06": 6.1}, {"member": "Si(OH) from atom 80, with 3 bonds to O", "note": "Its own record lists doubts.", "r²SCAN": 16.13, "r²SCAN+rVV10": 16.33, "PBEsol": 16.23, "RPBE": 14.62, "HSE06": 16.0}], "agreement": {"margin": 0.1, "all methods": {"on_each_member's_sign": {"agree": 4, "disagree": 0}, "on_each_pair's_order": {"agree": 6, "disagree": 0}}, "r²SCAN+rVV10 against r²SCAN": {"on_each_member's_sign": {"agree": 4, "disagree": 0}, "on_each_pair's_order": {"agree": 6, "disagree": 0}, "mean_difference": 0.0875, "mean_absolute_difference_as_percent_of_the_mean_size": 0.9, "mean_absolute_difference_in_changes_between_members_as_percent_of_their_mean_size": 1.6}, "PBEsol against r²SCAN": {"on_each_member's_sign": {"agree": 4, "disagree": 0}, "on_each_pair's_order": {"agree": 6, "disagree": 0}, "mean_difference": 0.208, "mean_absolute_difference_as_percent_of_the_mean_size": 2.2, "mean_absolute_difference_in_changes_between_members_as_percent_of_their_mean_size": 2.0}, "RPBE against r²SCAN": {"on_each_member's_sign": {"agree": 4, "disagree": 0}, "on_each_pair's_order": {"agree": 6, "disagree": 0}, "mean_difference": -0.723, "mean_absolute_difference_as_percent_of_the_mean_size": 7.7, "mean_absolute_difference_in_changes_between_members_as_percent_of_their_mean_size": 11.9}, "HSE06 against r²SCAN": {"on_each_member's_sign": {"agree": 4, "disagree": 0}, "on_each_pair's_order": {"agree": 6, "disagree": 0}, "mean_difference": -0.0925, "mean_absolute_difference_as_percent_of_the_mean_size": 1.1, "mean_absolute_difference_in_changes_between_members_as_percent_of_their_mean_size": 2.4}}}]}